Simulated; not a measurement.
{"formula": "Al2Mo3O12", "space_group": "Pbcn", "property": "point defect", "of": {"defect": "Mn on Mo's site", "site": ["Mo", "8d", 0.1452, 0.1019, 0.3799]}, "method": {"name": "HSE06 supercell at one k-point, with the atoms held where r²SCAN left them after a search in PBEsol, and corrected for its size", "program": "VASP 6.6.1, with our DFT code for the band gap and the permittivities, and pydefect 0.10.1 for the correction", "known_error": "Twelve levels of V to Ni in five semiconductors, none an oxide or halide, lay 0.2 eV too near the valence band on average and up to 0.75."}, "notes": ["Where Mn has a partly filled d or f shell, its levels are less sure, since its structures and spins are r²SCAN's, and a hybrid too can misplace such a shell.", "Only the nearest neighbours are listed, so longer bonds may be left out.", "The remaining notes are on the crystal's structure and ground state.", "In a wide-gap oxide of Ti, V, Nb, Ta, Mo or W, the gap in r²SCAN is typically 0 to 15% below the measured edge of absorption, by our tests."], "caution": "Some of these results are doubtful; see the notes after them.", "structure": {"cell": {"a": 12.541, "b": 9.048, "c": 9.13}, "sites": [["Al", "8d", 0.1195, 0.2502, 0.0356], ["Mo", "4c", 0, 0.5242, 0.25], ["Mo", "8d", 0.1452, 0.1019, 0.3799], ["O", "8d", 0.0208, 0.1796, 0.4239], ["O", "8d", 0.0628, 0.3652, 0.8825], ["O", "8d", 0.0965, 0.4102, 0.1667], ["O", "8d", 0.1401, 0.0906, 0.9069], ["O", "8d", 0.1722, 0.1365, 0.1935], ["O", "8d", 0.2439, 0.1802, 0.4929]], "relaxed_in": "r²SCAN", "starting_structure": "a calculated one from the Materials Project"}, "values": {"host_band_gap_eV": 5.28, "stable_charges": [1, 0, -1, -2], "transition_levels": [{"charges": "+1/0", "above_valence_band_eV": 1.39, "below_conduction_band_eV": 3.89}, {"charges": "0/-1", "above_valence_band_eV": 2.51, "below_conduction_band_eV": 2.78}, {"charges": "-1/-2", "above_valence_band_eV": 4.92, "below_conduction_band_eV": 0.36}]}, "ground_state": {"method": "r²SCAN", "program": "our DFT code", "energy_above_hull_meV_per_atom": 0, "magnetic_order": "none"}, "notes_on_the_results": {"notes": ["Charges from +1 to −3 were calculated, in a supercell of 68 atoms whose images lie 9.0 Å apart. There, at one mean-value k-point, away from Γ, VASP relaxed 22 defect structures with PBEsol, and then, with r²SCAN, the best at each charge that the defect held. A relaxation stops, often at its first step in the second functional, once it is predicted to gain under 4 meV more in the first or 8 meV in the second, and that gain is counted. One that runs out of steps may have up to 50 meV left. The size correction (after Kumagai and Oba) uses a static permittivity of 6.3 to 6.7 by axis. Of two sites it is on the one that is lowest at a charge of +1, by 0.07 eV in PBEsol. Its other charges were started only there, and on another site its levels may differ.", "VASP then ran HSE06 on four of the defect's structures and on the perfect cell, with the atoms held. Those are the states that were stable in r²SCAN or might become so, and the hybrid hasn't tested any other charge. The valence-band top is the perfect cell's highest level, moved by r²SCAN's step from its k-point to the true top, and the gap of 5.3 eV is HSE06's by our DFT code.", "As the Fermi level rises through the gap, the defect's charge goes from +1 to 0, then −1, then −2. (+1/0) lies 1.39 eV above the valence-band top and 3.89 eV below the conduction-band bottom. (0/−1) lies 2.51 eV above the valence-band top and 2.78 eV below the conduction-band bottom. (−1/−2) lies 4.92 eV above the valence-band top and 0.36 eV below the conduction-band bottom.", "Counting from the valence-band top, the study from r²SCAN's energies, in the same gap, has (+1/0) at 1.94 eV; (0/−1) at 3.00 eV; (−1/−2) at 5.24 eV.", "At a charge of +1, it has 4 O at 1.61 Å, where Mo had 4 O at 1.76 Å. At a charge of 0, with one unpaired electron and 93% of the atoms' spin on one Mn, it has 4 O at 1.65 Å, where Mo had 4 O at 1.76 Å. At a charge of −1, with two unpaired electrons and 89% of the atoms' spin on one Mn, it has 4 O at 1.69 Å, where Mo had 4 O at 1.76 Å. At a charge of −2, with three unpaired electrons and 93% of the atoms' spin on one Mn, it has 4 O at 1.74 to 1.77 Å, where Mo had 4 O at 1.76 Å.", "At a charge of −2, HSE06 leaves a force of 1.1 eV/Å, net of any in the perfect cell, on an atom, so that state might gain up to some tenths of an eV by relaxing.", "In the study in r²SCAN, the last electron at a charge of −2 is bound hardly more deeply, if at all, than one that traps itself in the perfect crystal, which gains 0.88 eV with its self-interaction avoided. So it may belong or pass to the host, and that charge may not be stable. In such a compound of Mo, HSE06's gap may be too wide as well as too narrow, and the levels' depths err with it."]}, "run_times": {"this_property": ["Our DFT code, r²SCAN single point (68 atoms, 8 k-points): 30 s on 4 vCPUs (Intel Xeon).", "Our DFT code, HSE06 single point with band energies (68 atoms, 4 k-points, bands at 2 k-points): 4.0 min on 32 vCPUs (AMD EPYC).", "Our DFT code, r²SCAN single point with band energies (68 atoms, 24 k-points, bands at 4 k-points): 24 s on 16 vCPUs (AMD EPYC).", "Our DFT code, r²SCAN DFPT Γ-point phonons, permittivity and Born charges with their ground state (68 atoms, 8 k-points, further k-points of its own for the field's response): 5.5 min on 16 vCPUs (AMD EPYC).", "pydefect, finite-size charge corrections, 26 runs: 2 to 8 s each on 4 vCPUs, summing to 68 s.", "Its runs, timed or not, include those on the perfect crystal, and the semilocal search for the defect's structures."]}}